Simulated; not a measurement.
{"formula": "Na2PbCdTe4", "space_group": "I-4", "property": "relaxed structure and formation energy", "method": {"name": "r²SCAN+rVV10", "program": "dft"}, "notes": ["The values with spin–orbit coupling rest on a further run, with no atom moved. All the others leave it out.", "The hull is built from a list of measured and predicted phases of these elements, in the same method. Most of those were relaxed by a learned potential and then loosely by DFT, which in a few left the potential's cell as it was.", "Without spin–orbit coupling, which lowers free atoms of Tl, Pb, Bi and Po, the cohesive energy is too high.", "A label such as Na1 counts that element's sites, in the structure's order.", "The formation energy is relative to bcc Na, fcc Pb, hcp Cd and trigonal Te.", "Our list of phases has no other structure of this formula, so none was compared.", "Without spin–orbit coupling, a narrow gap in r²SCAN+rVV10 of a compound of Sb, Te, Hg or Tl can be too wide as well as too narrow.", "With spin–orbit coupling a gap in r²SCAN+rVV10 is usually too narrow, so it needn't be nearer the real one than the gap without."], "structure": {"cell": {"a": 7.388, "c": 11.106}, "sites": [["Na", "2a", 0, 0, 0], ["Na", "2c", 0, 0.5, 0.25], ["Pb", "2b", 0, 0, 0.5], ["Cd", "2d", 0, 0.5, 0.75], ["Te", "8g", 0.2204, 0.2454, 0.6329]], "relaxed_in": "r²SCAN+rVV10", "before_relaxation": {"source": "a guess, made by putting other elements into a structure that a learned potential had relaxed, and scaling its cell", "space_group": "C2", "cell": {"a": 10.194, "b": 12.231, "c": 7.242, "beta": 134.6}, "sites": [["Na", "2a", 0, 0, 0], ["Na", "2b", 0, 0.7529, 0.5], ["Cd", "2a", 0, 0.4969, 0], ["Pb", "2b", 0, 0.2461, 0.5], ["Te", "4c", 0.2145, 0.3731, 0.9529], ["Te", "4c", 0.2426, 0.1196, 0.5269]]}}, "values": {"formation_energy_eV_per_atom": -0.527, "energy_above_hull_meV_per_atom": 159, "cohesive_energy_eV_per_atom": 2.62, "band_gap_eV": 0.75, "gap_is_direct": false, "least_direct_gap_eV": 0.83, "density_g_per_cm3": 4.8, "volume_Å3_per_atom": 37.89, "magnetic_order": "none", "formation_energy_with_spin_orbit_eV_per_atom": -0.519, "band_gap_with_spin_orbit_eV": 0.65, "least_direct_gap_with_spin_orbit_eV": 0.69, "dimensions_of_bonding": 3, "is_polar": false, "nearest_neighbours_Å": {"Cd–Te": 2.81, "Pb–Te": 2.85, "Na–Te": 3.04}, "neighbours": {"Na1": "4 Te at 3.16 Å [NaTe₄ tetrahedron, angles 103 to 124°]", "Na2": "4 Te at 3.04 Å [NaTe₄, with angles of 101 and 129°]", "Pb": "4 Te at 2.85 Å [PbTe₄ tetrahedron, angles 106 to 118°]", "Cd": "4 Te at 2.81 Å [CdTe₄ tetrahedron, angles 102 to 125°]", "Te": "1 Cd at 2.81 Å, 1 Pb at 2.85 Å and 2 Na at 3.04 and 3.16 Å"}, "lowest_mixture_of_other_formulas": [{"formula": "Na4Cd3Te5", "space_group": "Pnma", "share_of_atoms": 0.5, "formation_energy_eV_per_atom": -0.829, "structure_is_by_analogy": true}, {"formula": "PbTe", "space_group": "Fm-3m", "share_of_atoms": 0.25, "formation_energy_eV_per_atom": -0.489, "structure_is_from": "the Materials Project"}, {"formula": "NaTe3", "space_group": "P-3c1", "share_of_atoms": 0.2, "formation_energy_eV_per_atom": -0.471, "structure_is_from": "the Materials Project"}, {"formula": "Na2Te", "space_group": "Fm-3m", "share_of_atoms": 0.05, "formation_energy_eV_per_atom": -1.104, "structure_is_from": "the Materials Project"}], "energy_above_that_mixture_meV_per_atom": 159}, "notes_on_the_results": {"notes": ["DFT reaches this structure both by itself and after a learned potential has taken the relaxation's first steps. No distortion of lower symmetry was looked for, except any that an order of spins or orbitals brings, so the crystal may be unstable against one.", "The crystal's relaxation began in space group C2 with 8 atoms in the primitive cell, and ended within 0.03 Å of the higher symmetry of space group I-4.", "Through its 4 Te, each Na shares corners with 4 Na (Na–Te–Na 96°), 4 Pb and 4 Cd. Through its 4 Te, Pb shares corners with 8 Na and 4 Cd. Through its 4 Te, Cd shares corners with 8 Na and 4 Pb.", "No moments survive from a start with parallel spins.", "The band gap is indirect, from Γ to the zone-boundary point k = (0, 0, 1). The least direct gap lies at Γ. Here k is in the reciprocal axes of the conventional cell.", "Spin–orbit coupling changes the gap by at most a third, and on average narrows the direct gaps by under a third of the least one, so the bands are taken not to be inverted by it."], "on_the_method": {"known_error": "On compounds with a large volume per atom in our tests, it missed measured formation enthalpies by 0.06 eV per atom and volumes by 1.7% on average. Its competing phases and elements may have used any of our builds. Put on one zero, their energies agreed within 0.13 meV per atom in nine of ten, but about one magnetic run in fifty ended in another state."}}, "run_times": {"relaxation_and_ground_state": ["The learned potential PET-MAD, first guess at the structure, which DFT may not use (8 atoms): 9 s on 4 vCPUs (Intel Xeon).", "r²SCAN+rVV10 single point, 5 runs (8 atoms): from 21 s (48 k-points) to 45 s (128 k-points) on 4 vCPUs (Intel Xeon), summing to 2.7 min.", "r²SCAN+rVV10 relaxation, 3 runs (8 atoms): from 7 s (36 k-points, 8 steps) to 23 s (5×5×5 k-mesh, 4 steps) on 16 vCPUs, summing to 41 s.", "r²SCAN+rVV10 relaxation (8 atoms, 3×3×3 k-mesh, 2 steps): 15 s on 4 vCPUs (Intel Xeon).", "r²SCAN+rVV10 single point with band energies (8 atoms, 75 k-points, bands at 145 k-points): 23 s on 16 vCPUs (Intel Xeon).", "r²SCAN+rVV10 single point with band energies, 2 runs (8 atoms, 75 k-points): 30 s (bands at 9 k-points) and 39 s (bands at 19 k-points) on 4 vCPUs (Intel Xeon).", "r²SCAN+rVV10+SOC single point with band energies, 2 runs (8 atoms, 48 k-points): 7 s (bands at 11 k-points) and 35 s (with a search for the band edges over many further k-points) on 16 vCPUs.", "Together these used 45 vCPU-minutes."]}}